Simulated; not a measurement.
{"formula": "Rb4Cd2PbSn", "space_group": "Amm2", "property": "band gap", "method": {"name": "HSE06, without phonons or spin–orbit coupling, but for the values that name the coupling", "program": "dft", "known_error": "In our tests on 27 semiconductors to which it gave under 1 eV, HSE06 missed the measured gap by 0.2 eV on average."}, "notes": ["The change that spin–orbit coupling makes to the gap is from HSE06 made self-consistent with it.", "Coordinates of k are in the reciprocal axes of the conventional cell."], "structure": {"cell": {"a": 6.759, "b": 11.486, "c": 8.768}, "sites": [["Rb", "4d", 0, 0.1697, 0], ["Rb", "4e", 0.5, 0.1712, 0.2919], ["Cd", "4c", 0.2515, 0, 0.6499], ["Pb", "2a", 0, 0, 0.39], ["Sn", "2b", 0.5, 0, 0.9032]], "relaxed_in": "r²SCAN", "starting_structure": "a calculated one from the Open Quantum Materials Database"}, "values": {"band_gap_eV": 0.44, "gap_type": "indirect", "valence_top_at": "zone-boundary point k = (0, 1, 0)", "conduction_bottom_at": "Γ", "least_direct_gap_eV": 0.65, "least_direct_gap_at": "Γ", "band_gap_with_spin_orbit_eV": 0.45, "least_direct_gap_with_spin_orbit_eV": 0.63}, "ground_state": {"method": "r²SCAN", "program": "dft", "energy_above_hull_meV_per_atom": 0, "band_gap_eV": 0.31, "band_gap_with_spin_orbit_eV": 0.32, "magnetic_order": "none"}, "notes_on_the_results": {"notes": ["The coupling changes the ground state's gap by at most a third, and on average narrows its direct gaps by under a third of the least one, so the bands are taken not to be inverted by it."]}, "run_times": {"this_property": ["HSE06 single point with band energies, 2 runs (8 atoms, bands at 7 k-points): 11 s (3×3×3 k-mesh) and 17 s (54 k-points) on 16 vCPUs (AMD EPYC).", "HSE06+SOC single point with band energies (8 atoms, 3×3×3 k-mesh, bands at 3 k-points): 2.1 min on 32 vCPUs (Intel Xeon).", "Together these used 76 vCPU-minutes."]}}